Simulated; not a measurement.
{"formula": "LaRuAs2", "space_group": "I4/mmm", "property": "orbital make-up of the electronic states", "method": {"name": "r²SCAN, with Löwdin's projections of the states", "program": "our DFT code", "known_error": "In our tests on 61 crystals, our DFT code and VASP agreed within 0.05 eV on a centre and 1 point on a share nine times in ten, but another choice of orbitals often changes a share by 10 to 60% of itself, and typically moves a centre by 0.1 eV, or by 0.3 for an early metal's d and 0.7 for a metal's p."}, "notes": ["Our DFT code projects the states on free atoms' orbitals, made orthogonal by Löwdin's method, and our own script averages over energy, so counts and shares are approximate.", "A shell's centre is the mean energy of the middle 80% of its filled states, over all its element's atoms, and its marks are the means around their 10% and 90% points. Its count includes its share of the bonds, so a formally empty shell has one too.", "Energies are from the Fermi level, and states are counted down to −12 eV, or −17 for La 5d, As 4s and As 4p. A shell may have gaps between its marks, so its centre is a mean and needn't be a level. Weight in a distant band can pull a mark far out, and the centre too.", "Densities of states are of both spins, and are converged to about 5%, except beside narrow peaks and in dips. Those at the Fermi level are averaged over about 0.1 eV, so beside a steep edge they take in its tail.", "The rest of the states lies in shells that aren't named, such as most elements' outer s, or in no orbital, as between the atoms. Most metals' empty p shells aren't projected on, so their neighbours' counts and shares take in part of that weight.", "The d shell of La is wide enough to take in part of the neighbours' states, so its weight in the filled states and at the Fermi level can be too high.", "The f shell of La is empty in the free atom, so its count is mixed in from other states, and its weight in the filled states and at the Fermi level depends much on the projection."], "structure": {"cell": {"a": 4.157, "c": 19.964}, "sites": [["La", "4e", 0, 0, 0.1125], ["Ru", "4d", 0, 0.5, 0.25], ["As", "4c", 0, 0.5, 0], ["As", "4e", 0, 0, 0.3136]], "relaxed_in": "r²SCAN", "starting_structure": "a calculated one from the Alexandria database"}, "values": {"filled_shells": {"La 5d": {"electrons_per_atom": 2.1, "centre_eV": null, "lower_mark_eV": null, "upper_mark_eV": -0.7}, "La 4f": {"electrons_per_atom": 0.2, "centre_eV": -1.85, "lower_mark_eV": -5.5, "upper_mark_eV": -0.4}, "Ru 4d": {"electrons_per_atom": 7.5, "centre_eV": -2.54, "lower_mark_eV": -5.1, "upper_mark_eV": -0.8}, "As 4s": {"electrons_per_atom": 1.5, "centre_eV": -11.18, "lower_mark_eV": -12.2, "upper_mark_eV": -7.1}, "As 4p": {"electrons_per_atom": 3.4, "centre_eV": -3.44, "lower_mark_eV": -5.4, "upper_mark_eV": -1.3}}, "states_at_the_fermi_level_per_eV_per_atom": 0.33, "mean_states_per_eV_per_atom_in_ranges_from_the_fermi_level": {"−1.5 to 0 eV": 0.66, "−0.3 to 0 eV": 0.36, "0 to 0.3 eV": 0.26, "0 to 1.5 eV": 0.58}, "shares_at_the_fermi_level_percent": {"Ru 4d": 31, "As 4p": 30, "La 5d": 26, "La 4f": 5, "As 4s": 3, "the rest": 6}, "states_at_the_fermi_level_per_eV_per_atom_of_its_element": {"La 5d": 0.34, "La 4f": 0.061, "Ru 4d": 0.4, "As 4s": 0.018, "As 4p": 0.19}}, "ground_state": {"method": "r²SCAN", "program": "our DFT code", "energy_above_hull_meV_per_atom": 76, "magnetic_order": "none"}, "notes_on_the_results": {"notes": ["Part of La 5d lies far down, among the s bands, which pull its lower mark down to −9.6 eV, and can pull its centre too, which comes out at −3.16 eV, so neither is given as a value.", "Within 1.5 eV of the Fermi level the density of states, per eV and atom and averaged over about 0.1 eV, is highest (1.21) at +1.45 eV. Within 1.5 eV of the Fermi level it is lowest (0.25) at +0.15 eV."]}, "run_times": {"this_property": ["Our DFT code, r²SCAN single point with density of states (8 atoms, 9×9×9 k-mesh, 16×16×16 k-mesh for the density of states): 26 s on 16 vCPUs (AMD EPYC)."]}}